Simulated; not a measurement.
{"formula": "Ga2Hf5N3", "space_group": "R-3m", "property": "plasma frequency and Fermi velocity", "method": {"name": "r²SCAN", "program": "The DFT code and BoltzTraP2 26.3.1", "known_error": "In our tests on 28 metals, its plasma frequencies missed the measured ones by 13% in the median and were mostly too high, most of all in the magnets Fe and FeSn, at 1.7 and 2.6 times the measured."}, "notes": ["BoltzTraP2 interpolated the bands from 1156 irreducible k-points. The sums over the Fermi surface are at 300 K, without spin–orbit coupling. The plasma frequency is Drude's, unscreened. All electrons are taken to have one mean free path λ, which isn't calculated. Correlations that make electrons heavier are left out."], "structure": {"cell": {"a": 3.19, "c": 49.683}, "sites": [["Ga", "6c", 0, 0, 0.0967], ["Hf", "3a", 0, 0, 0], ["Hf", "6c", 0, 0, 0.1922], ["Hf", "6c", 0, 0, 0.2806], ["N", "3b", 0, 0, 0.5], ["N", "6c", 0, 0, 0.3591]], "relaxed_in": "r²SCAN", "starting_structure": "a calculated one, made by putting other elements into a structure from the Materials Project or the Crystallography Open Database and relaxing it with the learned potential PET-OMat"}, "values": {"plasma_frequency_eV": 3.36, "rms_fermi_velocity_1e5_m_per_s": 4.62, "resistivity_times_mean_free_path_1e-16_ohm_m2": 20.9, "lowest_plasma_frequency_eV": 2.99, "highest_plasma_frequency_eV": 3.53, "resistivity_times_mean_free_path_along_best_axis_1e-16_ohm_m2": 18.9, "resistivity_times_mean_free_path_along_worst_axis_1e-16_ohm_m2": 26.4}, "ground_state": {"method": "r²SCAN", "program": "dft", "energy_above_hull_meV_per_atom": 49, "magnetic_order": "none"}, "notes_on_the_results": {"notes": ["The plasma frequency is 3.53 eV in the ab plane and 2.99 along c, with a root mean square of 3.36. On their own k-mesh, these sums have 0.29 states per eV and atom at the Fermi level.", "The resistivity times λ is 18.9 × 10⁻¹⁶ Ω m² in the ab plane and 26.4 along c, with a harmonic mean of 20.9."]}, "run_times": {"this_property": ["r²SCAN single point with band energies (10 atoms, 361 k-points, bands at 56 k-points): 20 s on 4 vCPUs (AMD EPYC).", "r²SCAN single point with band energies, 6 runs (10 atoms, 361 k-points): from 13 s (bands at 169 k-points) to 38 s (bands at 1,156 k-points) on 16 vCPUs (AMD EPYC), summing to 1.9 min.", "BoltzTraP2, band interpolation and Boltzmann transport, 4 runs (10 atoms): from 5 s (5 bands, 56 irreducible k-points) to 13 s (7 bands, 1,156 irreducible k-points) on 4 vCPUs (AMD EPYC), summing to 31 s.", "Together these used 34 vCPU-minutes."]}}